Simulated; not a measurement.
{"formula": "LaRhO3", "space_group": "Pnma", "property": "an insulator's quasiparticle gap, as photoemission measures it", "method": {"name": "G₀W₀, starting from the crystal as relaxed in r²SCAN", "program": "dft", "settings": {"start": "r²SCAN"}, "as_run": ["G₀W₀ from r²SCAN, by the DFT code, on the structure that r²SCAN relaxed in the DFT code, with the screening's full dependence on frequency and without spin–orbit coupling or phonons."], "by_quantity": ["band gap, least direct gap: G₀W₀ from r²SCAN"], "in_general": "One step of many-body perturbation theory corrects a starting functional's band edges for screened exchange and correlation. Excitons, phonons and spin–orbit coupling, which usually lower absorption edges, are left out. Started from r²SCAN it averaged 0.1 eV above 24 simple solids' measured gaps, and started from HSE06 0.3, scattering by 0.2. From r²SCAN, shallow filled d levels left gaps too narrow, by 1.4 eV in CuCl and 0.5 in ZnO, probably partly because our basis is incomplete. The DFT code calculates the quasiparticle levels. Our own scripts extrapolate them in plane waves and k-points, interpolate the corrections onto the crystal's denser bands, and for heavy atoms may estimate spin–orbit coupling from its effect in r²SCAN."}, "notes": ["G₀W₀ from r²SCAN, by the DFT code, on the structure that r²SCAN relaxed in the DFT code, with the screening's full dependence on frequency and without spin–orbit coupling or phonons."], "values": {"band_gap_by_G₀W₀_from_r²SCAN_in_eV": 1.61, "least_direct_gap_by_G₀W₀_from_r²SCAN_in_eV": 1.62, "excess_of_the_least_direct_gap_over_the_band_gap_by_G₀W₀_from_r²SCAN_in_eV": 0}, "structure": {"cell": {"a": 5.751, "b": 7.904, "c": 5.516}, "sites": [["La", "4c", 0.0616, 0.25, 0.4843], ["Rh", "4a", 0, 0, 0], ["O", "4c", 0.4759, 0.25, 0.5966], ["O", "8d", 0.2004, 0.5493, 0.6951]], "relaxed_in": "r²SCAN", "starting_structure": "a measured one from the Crystallography Open Database"}, "notes_on_the_results": {"notes": ["Band gap by G₀W₀: 1.61 eV, direct, at Γ. Other k-points, in another valley or along a flat band, lie so near an edge in energy that whether the gap is direct is too close to tell. Taken at face value, the conduction band is about as high at the zone-boundary point k = (0, 0.5, 0) as at Γ. Here k is in the reciprocal axes of the conventional cell.", "In r²SCAN, G₀W₀'s two edge states lie 0.86 eV apart. With bare exact exchange in place of r²SCAN's exchange and correlation they would lie 9.4 eV apart, so screening takes back 7.8 eV. The quasiparticles' weights Z are 0.70 at the top and 0.71 at the bottom.", "Convergence: 64 k-points, with the screening and the empty bands cut off at 100 eV, give an unconverged 1.49 eV. Extrapolating the mesh, from 32 and 64 points, changes that by 0.00 eV. Extrapolating the basis, by runs with harder PAW files and cutoffs of up to 260 eV on a coarser mesh, and by a remainder that is fitted to higher cutoffs in small cells, changes it by +0.13 eV. The numerical error is about ±0.06 eV, mostly from the basis.", "Spin–orbit coupling changes r²SCAN's gap by under 0.02 eV."], "on_the_method": {"caveats": ["The numerical error is about ±0.06 eV, mostly from the basis."], "uncertainty_of_the_calculation": {"band gap": "0.06 eV"}}}, "run_times": {"this_calculation": ["G₀W₀@r²SCAN quasiparticle energies with their ground state, 2 runs (20 atoms): 47 s (2 k-points, 2,479 bands, 260 eV screening cutoff) and 62 s (32 k-points, 661 bands, 100 eV screening cutoff) on 16 vCPUs (AMD EPYC).", "G₀W₀@r²SCAN quasiparticle energies with their ground state (20 atoms, 64 k-points, 661 bands, 100 eV screening cutoff): 85 s on 60 vCPUs (AMD EPYC).", "G₀W₀@r²SCAN quasiparticle energies with their ground state, 3 runs (20 atoms, 2 k-points): from 21 s (661 bands, 100 eV screening cutoff) to 65 s (1,299 bands, 165 eV screening cutoff) on 4 vCPUs (Intel Xeon), summing to 2.0 min.", "r²SCAN single point with band energies (20 atoms, 96 k-points, bands at 16 k-points): 14 s on 4 vCPUs (AMD EPYC).", "r²SCAN+SOC single point with band energies (20 atoms, 72 k-points, with a search for the band edges over many further k-points): 39 s on 16 vCPUs (AMD EPYC).", "Together these used 2.2 vCPU-hours."]}}